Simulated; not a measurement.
{"formula": "Rb2InCrI6", "space_group": "I4/m", "property": "band gap", "method": {"name": "HSE06, without phonons or spin–orbit coupling", "program": "dft", "known_error": "In our tests on 44 magnetic insulators of 3d metals, HSE06 missed the measured gap, mostly an edge of absorption, by 0.7 eV on average, and was usually too wide."}, "notes": ["Whether the gap is direct is judged in the zone of the magnetic cell, which is twice as large as the crystal's primitive cell and folds its bands.", "Spin–orbit coupling, which is left out, may narrow or close this gap.", "In our tests on 207 iodides, it took 0.2 eV off the gap in the median, and up to 0.5.", "HSE06 can hold up moments and open a false gap in a compound that is really a metal, as many with one d electron or a mixed valence are.", "HSE06 with spin–orbit coupling isn't set up here for magnets.", "The remaining notes are on the crystal's structure and ground state.", "r²SCAN+U+rVV10 can choose the wrong magnetic order, or give one to a crystal that really has none."], "caution": "The crystal's structure or ground state is in some doubt; see the notes after the results.", "values": {"band_gap_eV": 0.27, "gap_type": "indirect", "least_direct_gap_eV": 0.34, "band_gap_with_spin_orbit_eV": null, "sizes_of_the_largest_moments_within_atomic_spheres_μB": {"Cr": 3.74, "In": 0.2}}, "structure": {"cell": {"a": 8.087, "c": 12.075}, "sites": [["Rb", "4d", 0, 0.5, 0.25], ["In", "2a", 0, 0, 0], ["Cr", "2b", 0, 0, 0.5], ["I", "4e", 0, 0, 0.2518], ["I", "8h", 0.2054, 0.3202, 0]], "relaxed_in": "r²SCAN+U+rVV10 (U = 1 eV on Cr)", "starting_structure": "a calculated one from the Alexandria database"}, "ground_state": {"method": "r²SCAN+U+rVV10", "program": "dft", "energy_above_hull_meV_per_atom": 45, "band_gap_eV": 0.0, "band_gap_with_spin_orbit_eV": 0.0, "magnetic_order": "antiferromagnetic"}, "notes_on_the_results": {"notes": ["The remaining notes are on the crystal's structure and ground state.", "The crystal's relaxation began in space group R-3 with 10 atoms in the primitive cell, and didn't keep that symmetry, though it ended within 0.03 Å of some that it had lacked.", "The crystal comes out as a metal with its U, which suits insulators: a U favours moments, and an order of charges or orbitals that would open a gap can be missed."]}, "run_times": {"this_property": ["HSE06 single point with band energies, 4 runs (20 atoms, 12 k-points, spin-polarised): from 2.1 min to 3.9 min (both of those: bands at 8 k-points) on 32 vCPUs (Intel Xeon), summing to 12 min.", "PBEsol+U single point, 2 runs (20 atoms, 4 k-points, spin-polarised): 21 to 28 s each on 4 vCPUs (Intel Xeon).", "PBEsol+U search for the lowest filling of the orbitals (20 atoms, 4 k-points, spin-polarised, light settings): 37 s on 4 vCPUs (Intel Xeon).", "Together these used 6.4 vCPU-hours."]}}